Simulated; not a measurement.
{"molecule": "CuF(vtms)", "what": "The cross section and rate for the ionisation of fluoro(vinyltrimethylsilane)copper by electrons, with its polarisability, in the gas", "formula": "C5H12CuFSi", "ligands": {"vtms": "vinyltrimethylsilane"}, "about": "Each species is calculated as one molecule in vacuum, in its lowest form found. Molecules are chosen to fill series, and some have never been made.", "series": ["The ions of Cu(vtms)X, in the gas"], "method": {"structure": "The lowest form found of the neutral, a singlet, from starts that the learned potential OrbMol-v2 proposed. It was relaxed in ωB97X-D3(BJ), in PySCF.", "cross_section": "The binary-encounter-Bethe (BEB) model of Kim and Rudd (Phys. Rev. A 50, 3954), a formula with no fitted constant, on the binding and kinetic energies of Hartree–Fock orbitals from PySCF 2.15.1. Those are in def2-TZVP. The level with the largest share (77%) of the orbital that ωB97X-D3(BJ)'s ion lacks is moved to ωB97M-V's vertical ionisation energy, as is any that lies above that, and the others keep Hartree–Fock's energies, which are often too deep. The rates depend strongly on those levels, so they're rougher than the peak. It's the total over all the ions that a collision gives, but leaves out excitation followed by autoionisation. Orbitals of like energies are listed together. Atoms beyond Ne have that basis uncontracted, and SBKJC core potentials, after Huo and Kim (Chem. Phys. Lett. 319, 576). Ionisation from those cores is left out.", "on_G₀W₀'s_levels": "The same sum, on ωB97X-D3(BJ)'s orbitals in that basis, with their binding energies from PySCF's G₀W₀ (density-fitted, by analytic continuation), and with no level moved. Each estimates a band of the photoelectron spectrum, without spin–orbit coupling, though beyond about 20 eV a real band often breaks up into satellites. Levels that DFT puts deeper than 40 eV only keep DFT's energies, and are marked so. A level's make-up is Löwdin's, in the free atoms' orbitals.", "dipole_and_polarisability": "ωB97M-V without its VV10 term, in PySCF, with all electrons in x2c-TZVPPall and diffuse functions. The polarisability is the electronic part alone, from the dipole in small static fields."}, "checks_against_measurements": ["On 1 measured peak cross section of a transition metal's compound, BEB on Hartree–Fock's levels is off by 0.30 Å² (2.0%), but that is too few to judge. BEB on G₀W₀'s levels is off by 9.7%.", "The rates, and the cross sections away from the peak, aren't checked.", "On 23 measured first photoelectron bands of transition metals' compounds (mostly closed shells), G₀W₀ is off by a mean of 0.25 eV (2.6%) and at most 0.7 eV, which passes the limit of 5% that was set beforehand. Their deeper levels aren't checked.", "On 16 measured polarisabilities (of hydrides, halides, three metallocenes and OsO4), ωB97M-V is off by a mean of 0.31 Å³ (3.6%), which passes the limit of 6% that was set beforehand, as do its trends. It had no case like this one, so this counts as unchecked."], "doubts": ["Some of these results are doubtful; see the notes after them."], "vertical_ionisation_energy_eV": {"ωB97M-V": 9.21, "PBE0-D3(BJ)": 9.08, "r²SCAN-D4": 9.06, "B2GP-PLYP-D3(BJ)": 9.97}, "Hartree–Fock_orbitals_[binding_eV,kinetic_eV,electrons]": [[11.2, 132.0, 2, "moved to the ionisation energy"], [11.9, 123.3, 2], [12.0, 92.0, 2], [12.3, 31.9, 2], [12.3, 142.7, 2], [12.7, 50.9, 2], [12.8, 58.3, 2], [14.0, 234.7, 4], [14.3, 156.3, 2], [14.7, 158.3, 2], [14.9, 54.7, 4], [15.2, 38.9, 2], [15.2, 79.5, 2], [15.5, 41.9, 2], [15.7, 27.7, 4], [16.5, 32.8, 2], [17.7, 37.7, 2], [18.9, 28.7, 2], [22.7, 35.3, 2], [25.5, 33.0, 4], [26.7, 28.9, 2], [29.5, 38.9, 2], [37.8, 105.4, 2], [92.5, 137.4, 6], [141.2, 72.2, 2], [305.9, 435.9, 10], [710.8, 1013.4, 2]], "BEB_cross_section_Å²": {"10 eV": 0.0427, "12 eV": 0.161, "15 eV": 1.14, "20 eV": 4.56, "30 eV": 10.3, "50 eV": 15.9, "70 eV": 17.8, "100 eV": 18.2, "200 eV": 15.6, "500 eV": 9.94, "1000 eV": 6.26}, "its_peak": {"eV": 92, "Å²": 18.2}, "BEB_rate_coefficient_for_Maxwellian_electrons_m³_per_s": {"kT = 2 eV": {"value": 2e-16, "with_the_methods'_highest_and_lowest_ionisation_energies": [1.7e-16, 2e-16]}, "kT = 3 eV": {"value": 2e-15, "with_the_methods'_highest_and_lowest_ionisation_energies": [1.9e-15, 2e-15]}, "kT = 5 eV": {"value": 1.6e-14, "with_the_methods'_highest_and_lowest_ionisation_energies": [1.6e-14, 1.6e-14]}, "kT = 10 eV": {"value": 1e-13, "with_the_methods'_highest_and_lowest_ionisation_energies": [9.9e-14, 1e-13]}}, "on_G₀W₀'s_levels": {"G₀W₀_levels_[binding_eV,kinetic_eV,electrons,make-up]": [[9.3, 182.6, 2, "59% Cu 3d, 20% F 2p"], [9.8, 182.5, 2, "49% Cu 3d, 42% F 2p"], [9.9, 170.1, 2, "46% F 2p, 45% Cu 3d"], [10.5, 204.7, 2, "73% Cu 3d"], [10.6, 173.4, 2, "60% Cu 3d, 27% C 2p"], [11.0, 109.8, 2, "46% C 2p, 34% Cu 3d"], [11.4, 45.3, 2, "63% C 2p"], [11.6, 86.7, 2, "38% C 2p, 21% Cu 3d"], [12.0, 80.9, 2, "42% C 2p, 34% F 2p"], [12.0, 151.4, 2, "50% F 2p, 47% Cu 3d"], [12.2, 120.0, 2, "38% Cu 3d, 28% F 2p"], [13.3, 89.1, 2, "35% C 2p, 32% F 2p"], [14.0, 28.9, 4, "58% C 2p, 38% H 1s"], [14.3, 30.7, 4, "58% C 2p, 34% H 1s"], [14.8, 25.1, 4, "59% C 2p, 32% H 1s"], [15.3, 28.2, 2, "59% C 2p, 25% H 1s"], [16.1, 33.2, 2, "64% C 2p"], [17.1, 25.9, 2, "65% C 2p, 20% H 1s"], [20.1, 35.6, 2, "35% C 2s, 29% H 1s"], [22.4, 33.8, 4, "51% C 2s, 37% H 1s"], [23.3, 29.1, 2, "48% C 2s, 31% H 1s"], [25.4, 39.3, 2, "63% C 2s"], [32.6, 106.7, 2, "95% F 2s"], [79.6, 137.3, 6, "100% Cu 3p", "DFT's"], [123.4, 72.0, 2, "99% Cu 3s", "DFT's"], [279.8, 435.5, 10, "99% C 1s", "DFT's"], [670.2, 1012.9, 2, "100% F 1s", "DFT's"]], "BEB_cross_section_Å²": {"10 eV": 0.0359, "12 eV": 0.465, "15 eV": 2.12, "20 eV": 6.5, "30 eV": 13.2, "50 eV": 19.3, "70 eV": 21.1, "100 eV": 21.3, "200 eV": 18.1, "500 eV": 11.4, "1000 eV": 7.19}, "its_peak": {"eV": 87, "Å²": 21.4}, "BEB_rate_coefficient_for_Maxwellian_electrons_m³_per_s": {"kT = 2 eV": 3.4e-16, "kT = 3 eV": 3.2e-15, "kT = 5 eV": 2.3e-14, "kT = 10 eV": 1.3e-13}, "agreement": "Its first level, at 9.34 eV, is 1% above ωB97M-V's vertical ionisation energy without its spin–orbit shift. Its peak is 18% above that on Hartree–Fock's levels, and its rate at kT = 3 eV is 59% above theirs."}, "in_ωB97M-V": {"dipole_moment_D": 5.87, "mean_polarisability_Å³": 16.0}, "atoms_in_ωB97X-D3(BJ)_Å": "Cu 0.000 0.000 0.000; F 0.023 0.411 1.729; C 0.340 -0.896 -1.806; C -0.348 0.285 -1.970; Si 0.453 1.985 -2.177; C 2.277 1.828 -1.805; C -0.373 3.149 -0.975; C 0.175 2.539 -3.941; H -0.164 -1.870 -1.833; H 1.436 -0.925 -1.834; H -1.438 0.211 -2.100; H 2.779 1.121 -2.485; H 2.766 2.807 -1.925; H 2.450 1.498 -0.768; H 0.027 4.169 -1.089; H -0.209 2.831 0.068; H -1.461 3.193 -1.148; H -0.900 2.596 -4.175; H 0.607 3.540 -4.103; H 0.644 1.846 -4.657", "notes_on_the_results": {"doubts": ["The double hybrid lies 0.75 eV outside the other functionals' range for the vertical ionisation energy. Either side may be wrong, as where one determinant describes a species badly."]}, "run_times": ["ωB97X-D3(BJ) relaxations of a neutral species, with its vibrations, and its single points in four functionals and with spin–orbit coupling, and its ions at that structure, its Hartree–Fock orbitals and its dipole in small fields, in PySCF (20 atoms): 1,597 s on 8 vCPUs (AMD EPYC).", "ωB97X-D3(BJ) single points of a neutral and its cation, with the neutral's Hartree–Fock orbitals and G0W0 levels, in PySCF (20 atoms): 212 s on 8 vCPUs (AMD EPYC)."]}